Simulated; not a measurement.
{"formula": "UGe3", "space_group": "Pm-3m", "property": "altermagnetism and spin splitting", "method": {"name": "r²SCAN", "program": "dft", "known_error": "Its classing of a given order agreed with a second analysis for all 137 antiferromagnets in our tests, so it is as sure as the calculated order and structure."}, "notes": ["The values leave out spin–orbit coupling.", "The remaining notes are on the crystal's structure and ground state.", "A partly filled 5f shell has several states in r²SCAN, and a calculation can end in one that is up to 0.1 eV per atom above the lowest, with another gap and another ranking of the magnetic orders. In our tests, r²SCAN's volumes for metals with moments on uranium ran from 4% too small to 7% too large.", "The moments on uranium are the spins alone, without the orbital moment, which opposes the spin and is usually as large or larger. The real moments on uranium, and their order, may be quite different, and in many such metals they vanish.", "DFT can miss strong correlation in the 5f bands of uranium, so the real states at the Fermi level may be quite different.", "r²SCAN can give a metal moments that are too large, or that the real one lacks, and can choose the wrong order."], "caution": "The crystal's structure or ground state is in some doubt; see the notes after the results.", "values": {"is_altermagnet": false, "largest_spin_moment_within_a_sphere_μB": 1.79}, "structure": {"cell": {"a": 4.234}, "sites": [["U", "1a", 0, 0, 0], ["Ge", "3c", 0, 0.5, 0.5]], "relaxed_in": "r²SCAN", "starting_structure": "a measured one from the Crystallography Open Database"}, "ground_state": {"method": "r²SCAN", "program": "dft", "energy_above_hull_meV_per_atom": 0, "magnetic_order": "antiferromagnetic"}, "notes_on_the_results": {"notes": ["In the calculated order, spins are opposed in 1/3 of the U–U pairs at 4.23 Å and in 2/3 at 5.99 Å. The real crystal's pattern can be another.", "It isn't an altermagnet, since a translation takes one spin's atoms to the other's, which makes the two spins' bands the same at every k-point. None of the orders that were searched is one.", "The remaining notes are on the crystal's structure and ground state.", "In its magnetic order, a distortion strains the crystal by up to 0.3%, which is averaged out in the structure that is given."]}}